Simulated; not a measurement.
{"formula": "Zr5C4N", "space_group": "R-3m", "property": "optical response and colour of a metal", "method": {"name": "r²SCAN", "program": "dft", "known_error": "In our tests on 21 metals, its reflectance near 633 nm missed the measured one by 4 percentage points in the median, but by 19 to 28 in copper, TiN and AuAl₂, and in an earlier test by 38 in VN."}, "notes": ["The spectrum is that of independent particles, without local fields or spin–orbit coupling. The free electrons' damping isn't calculated, but taken as 0.1 eV. The transitions between bands are smeared by 0.1 eV, and their lifetimes, which would smooth peaks and dips, are left out.", "A reflectance is a flat surface's at normal incidence, and the colour is that of its mirror reflection in daylight. They and ε are means over polarisations. The film is free-standing and has that mean ε, and the sunlight is AM1.5G. The sphere is far smaller than the wavelength, and a value for a range is a mean over photon energy.", "The lowest plasmon is taken as the first energy at which ε₁ rises through zero with an ε₂ under 2, or under 5 if that zero is sharp. The strongest peak of energy loss can lie far higher. Over 8 eV ε₁ often grazes zero, so the plasmon can be many eV wide, and another zero could have counted. Its energy hasn't been tested against measurement."], "values": {"unscreened_plasma_energy_of_free_electrons_eV": 4.0, "least_unscreened_plasma_energy_over_polarisations_eV": 3.19, "polarisation_of_plasmon_and_onset": "across c", "lowest_plasmon_eV": 15.94, "interband_onset_eV": null, "reflectance_percent": {"450 nm": 38, "550 nm": 41, "633 nm": 42, "650 nm": 42}, "permittivity_at_633_nm": {"ε1": 9.1, "ε2": 14}, "interband_ε2": {"0.5 eV": 31, "0.75 eV": 11, "1 eV": 8.4, "1.25 eV": 9.9, "1.5 eV": 8.3, "2 eV": 14, "3 eV": 10, "5 eV": 10}, "colour_CIELAB": {"L*": 70, "a*": 0, "b*": 4, "C*": 4}, "sunlight_absorbed_by_an_opaque_piece_percent": 56, "daylight_through_a_10_nm_film_percent": 32, "width_of_hyperbolic_range_eV": 0.0, "absorption_of_a_small_sphere_in_water_um2_per_um3": {"400 to 700 nm": 13, "700 to 1350 nm": 8.5}, "mean_interband_ε2_from_800_to_2500_nm": 12}, "structure": {"cell": {"a": 3.319, "c": 40.554}, "sites": [["Zr", "3a", 0, 0, 0], ["Zr", "6c", 0, 0, 0.2007], ["Zr", "6c", 0, 0, 0.3996], ["C", "6c", 0, 0, 0.1017], ["C", "6c", 0, 0, 0.2995], ["N", "3b", 0, 0, 0.5]], "relaxed_in": "r²SCAN", "starting_structure": "a calculated one, made by putting other elements into a structure from the Materials Project or the Crystallography Open Database and relaxing it with the learned potential PET-OMat"}, "ground_state": {"method": "r²SCAN", "program": "dft", "energy_above_hull_meV_per_atom": 10, "magnetic_order": "none"}, "notes_on_the_results": {"notes": ["The free electrons' plasma energy is 4.00 eV (4.3 across c and 3.2 along c). The plasmon is given for light polarised across c, where the crystal conducts best. That polarisation's ε₁ first rises through zero at 1.01 eV, but with an ε₂ of 9.8 that is too damped to count as a plasmon. The lowest zero that is sharp, or has little loss, is the plasmon at 15.94 eV.", "Up to 8 eV, the mean ε₂ of the transitions between bands has local peaks of 41 at 0.4 eV and 14 at 2.0 eV. For light polarised across c, the ε₂ of the transitions between bands is already over 1 at 0.3 eV, the lowest energy that is looked at, so no onset is given. A clear window, in which it stays under 1 just above the plasmon, is looked for only where the plasmon lies under 5 eV.", "At 633 nm, depending on the polarisation, it reflects 43% across c and 41% along c, a contrast of 3 points by the unrounded values.", "Between 0.5 and 5 eV, a small sphere of it in water absorbs with its most prominent peak at 0.97 eV, where its cross-section for each volume is 10 μm² per μm³ and ε is −1.7 + 9.2i for the polarisation that absorbs most. By 5 eV that cross-section has risen further, to 39. The sphere's plasmon needs ε₁ near −3.5 and a small ε₂.", "From 6.98 eV to 7.13 eV, ε₁ is negative for one polarisation and positive for another, and that is the widest of several such stretches. But to count as hyperbolic it has to be larger in size than ε₂ in both, and no such range is 0.05 eV wide. Within that stretch it comes nearest at 7.08 eV, where ε is −0.22 + 8.4i across c and 0.22 + 8.9i along c.", "The remaining notes are on the crystal's structure and ground state.", "Another structure of this formula, one from Alexandria in space group Immm, lies 10 meV per atom below the crystal."]}, "run_times": {"this_property": ["r²SCAN single point with independent-particle optics (10 atoms, 578 k-points, 67 empty bands): 21 min on 4 vCPUs (AMD EPYC)."]}}